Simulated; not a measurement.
{"formula": "Ti3IrSe8", "space_group": "R-3m", "property": "optical response and colour of a metal", "method": {"name": "r²SCAN+rVV10", "program": "dft", "known_error": "In our tests on 21 metals, its reflectance near 633 nm missed the measured one by 4 percentage points in the median, but by 19 to 28 in copper, TiN and AuAl₂, and in an earlier test by 38 in VN."}, "notes": ["The spectrum is that of independent particles, without local fields or spin–orbit coupling. The free electrons' damping isn't calculated, but taken as 0.1 eV. The transitions between bands are smeared by 0.1 eV, and their lifetimes, which would smooth peaks and dips, are left out.", "A reflectance is a flat surface's at normal incidence, and the colour is that of its mirror reflection in daylight. They and ε are means over polarisations. The film is free-standing and has that mean ε, and the sunlight is AM1.5G. The sphere is far smaller than the wavelength, and a value for a range is a mean over photon energy. The dip is the lowest clear local minimum from 390 to 750 nm, and its place is only rough.", "Local fields would change ε most for light polarised perpendicular to its layers.", "The lowest plasmon is taken as the first energy at which ε₁ rises through zero with an ε₂ under 2, or under 5 if that zero is sharp. The strongest peak of energy loss can lie far higher. Over 8 eV ε₁ often grazes zero, so the plasmon can be many eV wide, and another zero could have counted. Its energy hasn't been tested against measurement."], "structure": {"cell": {"a": 6.932, "c": 19.068}, "sites": [["Ti", "9d", 0.5, 0, 0.5], ["Ir", "3b", 0, 0, 0.5], ["Se", "6c", 0, 0, 0.2486], ["Se", "18h", 0.165, 0.835, 0.5817]], "relaxed_in": "r²SCAN+rVV10", "starting_structure": "a calculated one from the Alexandria database"}, "values": {"unscreened_plasma_energy_of_free_electrons_eV": 2.72, "least_unscreened_plasma_energy_over_polarisations_eV": 0.22, "polarisation_of_plasmon_and_onset": "across c", "lowest_plasmon_eV": 20.16, "interband_onset_eV": null, "reflectance_percent": {"450 nm": 31, "550 nm": 33, "633 nm": 42, "650 nm": 41}, "permittivity_at_633_nm": {"ε1": 5.3, "ε2": 13}, "dip_in_reflectance": {"wavelength_nm": 480, "reflectance_percent": 29}, "interband_ε2": {"0.5 eV": 3.9, "0.75 eV": 7.9, "1 eV": 14, "1.25 eV": 11, "1.5 eV": 8.9, "2 eV": 12, "3 eV": 8.6, "5 eV": 8.1}, "colour_CIELAB": {"L*": 66, "a*": 8, "b*": 7, "C*": 11}, "sunlight_absorbed_by_an_opaque_piece_percent": 62, "daylight_through_a_10_nm_film_percent": 48, "width_of_hyperbolic_range_eV": 0.27, "absorption_of_a_small_sphere_in_water_um2_per_um3": {"400 to 700 nm": 12, "700 to 1350 nm": 6.0}, "mean_interband_ε2_from_800_to_2500_nm": 9.8}, "ground_state": {"method": "r²SCAN+rVV10", "program": "dft", "energy_above_hull_meV_per_atom": 59, "magnetic_order": "none"}, "notes_on_the_results": {"notes": ["The free electrons' plasma energy is 2.72 eV (3.3 across c and 0.2 along c). The plasmon is given for light polarised across c, where the crystal conducts best. That polarisation's ε₁ first rises through zero at 0.71 eV, but with an ε₂ of 12 that is too damped to count as a plasmon. The lowest zero that is sharp, or has little loss, is the plasmon at 20.16 eV.", "Up to 8 eV, the mean ε₂ of the transitions between bands has local peaks of 14 at 1.0 eV, 13 at 1.9 eV and 12 at 4.3 eV. For light polarised across c, the ε₂ of the transitions between bands is already over 1 at 0.3 eV, the lowest energy that is looked at, so no onset is given. A clear window, in which it stays under 1 just above the plasmon, is looked for only where the plasmon lies under 5 eV.", "At 633 nm, by axis, ε is 2.9 + 17i across c and 10 + 4.5i along c. Depending on the polarisation, it reflects 48% across c and 30% along c, a contrast of 18 points.", "Between 0.5 and 5 eV, a small sphere of it in water absorbs with its most prominent peak at 2.21 eV, where its cross-section for each volume is 18 μm² per μm³ and ε is 0.12 + 8.1i for the polarisation that absorbs most. By 5 eV that cross-section has risen further, to 58. The sphere's plasmon needs ε₁ near −3.5 and a small ε₂.", "From 0.3 eV, the lowest energy that is looked at, to 0.57 eV the crystal is hyperbolic: ε₁ is negative for one polarisation and positive for another, and in both larger in size than ε₂. The loss matters least at 0.40 eV, where ε is −54 + 22i across c and 13 + 0.24i along c. Its upper end is set by the negative ε₁, and just beyond it ε is −13 + 13i across c."]}, "run_times": {"this_property": ["r²SCAN+rVV10 single point with independent-particle optics (12 atoms, 245 k-points, 186 bands, k·p interpolation between the k-points): 2.1 min on 4 vCPUs (AMD EPYC)."]}}